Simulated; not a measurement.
{"formula": "Sr2In2O5", "space_group": "C2/m", "property": "point defect", "of": {"defect": "interstitial Sr"}, "method": {"name": "HSE06 supercell at one k-point, with the atoms held where r²SCAN left them after a search in PBEsol, and corrected for its size", "program": "VASP 6.6.1, with our DFT code for the band gap and the permittivities, and pydefect 0.10.1 for the correction"}, "notes": ["Charges from +2 to 0 were calculated, in a supercell of 72 atoms whose images lie 10.6 Å apart. There, at one mean-value k-point, away from Γ, VASP relaxed six defect structures with PBEsol, and then, with r²SCAN, the best at each charge that the defect held. A relaxation stops, often at its first step in the second functional, once it is predicted to gain under 4 meV more in the first or 8 meV in the second, and that gain is counted. One that runs out of steps may have up to 50 meV left. The size correction (after Kumagai and Oba) uses a static permittivity of 10.8 to 18.6 by axis.", "Only its likeliest places were calculated, so a lower one may have been missed. Only the nearest neighbours are listed, so longer bonds may be left out.", "The remaining notes are on the crystal's structure and ground state.", "The gap of an oxide of Zn, Cd, In or tetravalent Sn in r²SCAN is often half the real one."], "caution": "Some of these results are doubtful; see the notes after them.", "values": {"host_band_gap_eV": 3.03, "stable_charges": [2, 1, 0], "further_charges_may_be_stable": true, "transition_levels": [{"charges": "+2/+1", "above_valence_band_eV": 2.94, "below_conduction_band_eV": 0.09, "kind": "shallow donor"}, {"charges": "+1/0", "above_valence_band_eV": 3.01, "below_conduction_band_eV": 0.02, "kind": "shallow donor"}]}, "structure": {"cell": {"a": 11.621, "b": 4.124, "c": 6.694, "beta": 123.84}, "sites": [["Sr", "4i", 0.3756, 0, 0.7252], ["In", "4i", 0.1117, 0, 0.8079], ["O", "2a", 0, 0, 0], ["O", "4i", 0.122, 0, 0.4998], ["O", "4i", 0.3497, 0, 0.0836]], "relaxed_in": "r²SCAN", "starting_structure": "a calculated one from the Alexandria database"}, "ground_state": {"method": "r²SCAN", "program": "our DFT code", "energy_above_hull_meV_per_atom": 87, "magnetic_order": "none"}, "notes_on_the_results": {"notes": ["VASP then ran HSE06 on two of the defect's structures and on the perfect cell, with the atoms held. Those are the states that were stable in r²SCAN or might become so, and the hybrid hasn't tested any other charge. The valence-band top is the perfect cell's highest level, moved by r²SCAN's step from its k-point to the true top, and the gap of 3.0 eV is HSE06's by our DFT code.", "As the Fermi level rises through the gap, the defect's charge goes from +2 to +1, then 0. (+2/+1) is shallow: no deeper state of its electron was found, and a hydrogen-like model with a calculated band mass of 0.3 free-electron masses binds it by roughly 0.087 eV. (+1/0) is shallow: no deeper state of its electron was found, and a hydrogen-like model with a calculated band mass of 0.3 free-electron masses binds it by roughly 0.022 eV. No negative state was found to be stable in the gap.", "Counting from the valence-band top, the study from r²SCAN's energies, in the same gap, has (+2/+1) at 2.94 eV; (+1/0) not settled. That study's energy at a charge of +1 isn't plain r²SCAN's, whose self-interaction tends to spread a carrier. The trapped electron's energy is taken from its orbital, as calculated in the same structure without that carrier. Not all of that study's levels are settled.", "At a charge of +2, it has 7 O at 2.40 to 2.59 Å, 1 In at 2.86 Å and 2 Sr at 2.91 Å.", "No run was made at a negative charge, since the search stops where PBEsol shows no level of the defect's own for more electrons, so such a state isn't ruled out.", "A shallow level's depth isn't the hybrid's own, since the model takes its mass and permittivity from the study in r²SCAN. HSE06 often makes so wide a gap too narrow, by a few tenths of an eV or, in the widest, by over 2 eV, so levels may lie further from one edge or both than is given, and one just inside the true gap may be missed.", "The remaining notes are on the crystal's structure and ground state.", "Another structure of this formula, a measured one (COD 2002271) in space group Ima2, lies 41 meV per atom below the crystal."], "on_the_method": {"known_error": "This sort of defect wasn't checked systematically, but donors' levels deeper than 0.1 eV were 0.3 eV from measured ones on average, and anion vacancies' 0.5 eV."}}, "run_times": {"this_property": ["Our DFT code, r²SCAN single point (9 atoms, 72 k-points): 4 s on 4 vCPUs (AMD EPYC).", "Our DFT code, HSE06 single point with band energies (9 atoms, 72 k-points, bands at 3 k-points): 80 s on 16 vCPUs (Intel Xeon).", "Our DFT code, r²SCAN single point with band energies (9 atoms, 135 k-points, bands at 4 k-points): 4 s on 4 vCPUs (AMD EPYC).", "Our DFT code, r²SCAN DFPT Γ-point phonons, permittivity and Born charges with their ground state (9 atoms, 120 k-points, further k-points of its own for the field's response): 32 s on 16 vCPUs (AMD EPYC).", "pydefect, finite-size charge corrections, 11 runs: 2 to 3 s each on 4 vCPUs (AMD EPYC), summing to 24 s.", "Its runs, timed or not, include those on the perfect crystal, and the semilocal search for the defect's structures."]}}